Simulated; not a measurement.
{"guest": "Cl", "face": "hexagonal MoSi₂(10-11)", "about": "Cl on the face and between the atoms under it. That bears on whether it gathers at the face of a growing film of MoSi2, or is buried in it. The face was cut from the crystal with a = 4.61, c = 6.60 Å, with Si outermost.", "coverage": "1 Cl atom in the cell, or 1.4 on each nm²", "method": "Plane-wave PAW DFT in VASP 6.6.1, with its usual datasets at 450 eV. rev-vdW-DF2 made the structures, from the proposals of the learned potential PET-MAD. RPBE, BEEF-vdW and r²SCAN+rVV10 are single points on those, with all lengths scaled to each one's own lattice. The face is an ideal one, in a small cell with no other defect, and energies are electronic unless they say otherwise. The slab is Mo18Si40, 10.2 Å thick with its lowest 18 atoms held, in a cell of 0.71 nm² by 23.8 Å. Its k-mesh is 3×3 for structures and 4×4 shifted for energies, which are extrapolated from a Gaussian smearing of 0.2 eV, and have a dipole correction. The slab's runs have no spin, and each state was tested for a magnet from one start in rev-vdW-DF2. Against rev-vdW-DF2's, lengths are +0.5% in RPBE, +0.0% in BEEF-vdW, -0.5% in r²SCAN+rVV10. A depth is measured from the surface that a ball of radius 4 Å traces as it rolls over the film's nuclei. An atom is on the face where that is negative, shallow down to 2.15 Å, and deep from there to 4.3 Å.", "search": "PET-MAD relaxed 224 starts of the atom, on the face and under it, and found 19 minima that leave the other atoms on their sites. DFT relaxed the lowest few of each zone, and also started in up to three shallow holes where PET-MAD has no minimum. A zone's state is the lowest that ended there. Any structure in which whole planes of the film had slid was set aside, even if lower, since these values are for the unfaulted film. PET-MAD then tried 96 bands between near minima, and 48 pushes of the atom. A top is the highest saddle that DFT converged on the lowest route that was found between two states, and was followed down on both sides. A route may begin at any site on the face whose depth is less than −0.8 Å, since moves along the face are taken to be easier. A lower state or route may exist, and a hop this near the face needn't have the bulk's barrier. Last, as a test, each buried state with a film atom over 0.6 Å off its clean site was shaken at random, by about 0.08 Å an atom, and relaxed again. One such shake can miss an unstable state.", "known_errors": ["Our check against measurements, mostly quoted ones, had only lone atoms in pure metals, with no halogen and only two on a lattice site. It added the interstitials' zero-point energies. For the deepest H's energy against the enthalpy of solution in the bulk, in 14 cases (H), rev-vdW-DF2 was off by a mean 0.11 eV (24% of their mean size), and by 21% in the changes between them, which met our mark. The first figure is 42% in RPBE, 52% in BEEF-vdW and 23% in r²SCAN+rVV10. For the face's state against the deepest, beside the enthalpy of segregation, in 15 cases (C, S, Si and H), rev-vdW-DF2 was off by a mean 0.29 eV (23% of their mean size), and by 56% in the changes between them, which missed our mark. The first figure is 25% in RPBE, 25% in BEEF-vdW and 30% in r²SCAN+rVV10. Those on a lattice site were off by 0.70 eV (50%) and 0.75 eV (79%), against measurements that we had marked beforehand as weak.", "For the barriers against measured ones, most of which are of diffusion in the bulk and were set beside the inner hop's, in 15 cases (C, H, N and O), rev-vdW-DF2 was off by a mean 0.24 eV (18% of their mean size), and by 34% in the changes between them, which missed our mark. The first figure is 17% in RPBE, 19% in BEEF-vdW and 19% in r²SCAN+rVV10.", "In random samples, the differences between a case's states and tops moved by a mean 0.01 eV (1% of their mean size) and at most 0.10 eV, in 174 cases, with two more k-points each way in rev-vdW-DF2. Lone atoms' formation energies then moved by a mean 0.01 eV (1% of their mean size) and at most 0.14 eV, in 171 cases. The Bader charges' grid wasn't tested.", "Our DFT code, a second code with its own datasets, differed on the energies between states and tops by a mean 0.02 eV (1% of their mean size) and at most 0.14 eV, in 122 cases, and in r²SCAN+rVV10 by a mean 0.02 eV (1% of their mean size) and at most 0.15 eV, in 122 cases. It didn't repeat the formation energies.", "On lattice sites, a larger slab moved those differences in rev-vdW-DF2 by a mean 0.11 eV (13% of their mean size) and at most 0.53 eV, in 18 cases, and the formation energies by a mean 0.09 eV (5% of their mean size) and at most 0.59 eV, in 20 cases.", "Between the atoms, a larger slab moved those differences in rev-vdW-DF2 by a mean 0.08 eV (4% of their mean size) and at most 0.37 eV, in 9 cases, and the formation energies by a mean 0.05 eV (4% of their mean size) and at most 0.20 eV, in 9 cases.", "With three times the starts, on the same potential, 1 of 119 states and 1 of 15 tops were new or over 0.05 eV lower."], "states": {"on the face": {"formation_energy_eV": {"from": "HCl less ½ H2, in the gas", "rev-vdW-DF2": -1.31, "RPBE": -0.81, "BEEF-vdW": -1.14, "r²SCAN+rVV10": -1.38, "range": "0.57 eV, 49% of their mean size", "signs": "agree"}, "in_rev-vdW-DF2": {"depth_Å": -2.04, "height_over_the_clean_face's_outermost_atoms_Å": 1.11, "nearest_neighbours_Å": {"Si": [2.22], "Mo": [2.6]}, "bader_charge_e": -0.69, "largest_move_of_a_film_atom_Å": 0.69, "strain_energy_of_the_film_without_its_guests_on_the_structures_mesh_eV": 0.53, "wavenumbers_cm-1": "120 172 251", "it_and_its_neighbours_Å": "Cl 0.00 0.00 1.11; Si -0.46 -1.96 0.17; Mo -0.30 1.21 -1.18"}}, "shallow": {"formation_energy_eV": {"from": "HCl less ½ H2, in the gas", "rev-vdW-DF2": 6.08, "RPBE": 6.84, "BEEF-vdW": 6.69, "r²SCAN+rVV10": 6.71, "range": "0.76 eV, 12% of their mean size", "signs": "agree"}, "energy_over_that_on_the_face_eV": {"rev-vdW-DF2": 7.38, "RPBE": 7.65, "BEEF-vdW": 7.83, "r²SCAN+rVV10": 8.1, "range": "0.72 eV, 9% of their mean size", "signs": "agree"}, "in_rev-vdW-DF2": {"depth_Å": 1.97, "height_over_the_clean_face's_outermost_atoms_Å": -2.84, "nearest_neighbours_Å": {"Si": [2.17, 2.43, 2.46], "Mo": [2.29, 2.4]}, "bader_charge_e": -0.98, "largest_move_of_a_film_atom_Å": 1.01, "strain_energy_of_the_film_without_its_guests_on_the_structures_mesh_eV": 4.2, "wavenumbers_cm-1": "250 316 396", "it_and_its_neighbours_Å": "Cl 0.00 0.00 -2.84; Si -2.00 0.61 -3.39; Mo 0.56 -0.56 -0.69; Mo 0.08 -1.68 -4.55; Si 2.00 0.10 -4.22; Si 0.58 2.39 -2.80"}}, "deep": {"formation_energy_eV": {"from": "HCl less ½ H2, in the gas", "rev-vdW-DF2": 7.49, "RPBE": 8.23, "BEEF-vdW": 8.15, "r²SCAN+rVV10": 8.34, "range": "0.85 eV, 11% of their mean size", "signs": "agree"}, "energy_over_that_on_the_face_eV": {"rev-vdW-DF2": 8.79, "RPBE": 9.05, "BEEF-vdW": 9.28, "r²SCAN+rVV10": 9.72, "range": "0.93 eV, 10% of their mean size", "signs": "agree"}, "in_rev-vdW-DF2": {"depth_Å": 3.15, "height_over_the_clean_face's_outermost_atoms_Å": -4.11, "nearest_neighbours_Å": {"Si": [2.15, 2.31, 2.59], "Mo": [2.22, 2.23]}, "bader_charge_e": -1.08, "largest_move_of_a_film_atom_Å": 0.85, "strain_energy_of_the_film_without_its_guests_on_the_structures_mesh_eV": 4.32, "wavenumbers_cm-1": "254 363 467", "it_and_its_neighbours_Å": "Cl 0.00 0.00 -4.11; Si 0.39 1.57 -2.69; Mo -1.08 0.85 -5.85; Mo 1.90 -1.12 -4.47; Si -1.06 -2.02 -4.49; Si -2.41 0.31 -3.23"}}}, "barriers": {"rates": "By transition-state theory for one atom, at kT/h over the highest in free energy of the top and the two states, with no tunnelling or count of equivalent paths. Only that atom vibrates, harmonically and as in rev-vdW-DF2, with modes under 50 cm⁻¹ raised to that. At a top it has the two modes across its own motion.", "°C": [200, 300, 400], "from the face to the shallow state": {"route": "PET-MAD's route has 6 saddles, of which DFT tried the highest 2. DFT tried the tops of 3 routes.", "inward": {"barrier_eV": {"rev-vdW-DF2": 7.59, "RPBE": 7.84, "BEEF-vdW": 8.07, "r²SCAN+rVV10": 8.28, "range": "0.69 eV, 9% of their mean size"}, "rev-vdW-DF2_zero_point_change_to_the_top_eV": 0.02, "rev-vdW-DF2_prefactor_at_300_°C_per_s": "1.2e+12", "log10_rate_constant_per_s": {"rev-vdW-DF2": [-68.9, -54.8, -44.9], "RPBE": [-71.5, -57.0, -46.7], "BEEF-vdW": [-74.0, -59.0, -48.4], "r²SCAN+rVV10": [-76.2, -60.8, -50.0], "range": [7.3, 6.0, 5.1]}}, "outward": {"no_single_barrier_or_rate": "On PET-MAD the route passes a minimum 4.9 eV under this state, at a depth of -1.4 Å, from which it has to climb 1.2 eV. If it is that deep, it would hold the atom, and the top's height wouldn't give the time that this way takes.", "top_over_this_state_eV": {"rev-vdW-DF2": 0.2, "RPBE": 0.18, "BEEF-vdW": 0.23, "r²SCAN+rVV10": 0.18, "range": "0.05 eV, 25% of their mean size"}}, "top_in_rev-vdW-DF2": {"depth_Å": 1.93, "height_over_the_clean_face's_outermost_atoms_Å": -2.86, "nearest_neighbours_Å": {"Si": [2.11], "Mo": [2.28, 2.28]}, "bader_charge_e": -0.93, "largest_move_of_a_film_atom_Å": 1.0, "strain_energy_of_the_film_without_its_guests_on_the_structures_mesh_eV": 4.68, "wavenumbers_cm-1": "386 434", "it_and_its_neighbours_Å": "Cl 0.00 0.00 -2.86; Si -1.71 1.14 -3.35; Mo 0.38 -1.30 -4.69; Mo 0.83 -0.10 -0.74"}, "minima_on_its_two_sides_in_rev-vdW-DF2": {"outer": {"is": "with one of the film's atoms moved by over 1.5 Å", "depth_Å": 1.81, "eV_against_the_top_on_the_structures_mesh": -0.17}, "inner": {"is": "shallow", "depth_Å": 1.97, "eV_against_the_top_on_the_structures_mesh": -0.2}}}, "from the shallow state to the deep state": "Unknown, which doesn't show that it's high. The search hadn't ended after 170 DFT calculations."}, "doubts": ["Some of these results are doubtful; see the notes after them."], "notes_on_the_results": {"doubts": ["The shallow state isn't the lowest that was found. A structure with one of the film's atoms moved by over 1.5 Å lies 4.02 eV lower, in rev-vdW-DF2 on the structures' mesh, and such structures weren't sought for themselves.", "The deep state isn't the lowest that was found. A structure with one of the film's atoms moved by over 1.5 Å lies 3.80 eV lower, in rev-vdW-DF2 on the structures' mesh, and such structures weren't sought for themselves.", "The top before the shallow state isn't on PET-MAD's lowest route, which gave none in DFT, so it may be too high. Its highest saddle lay under one of the two states.", "The top before the shallow state may be too high, as another route couldn't be settled in DFT. Its highest saddle lay under one of the two states."]}, "run_times": ["rev-vdW-DF2 single points on a crystal at several volumes in VASP (9 atoms): 502 s on 16 vCPUs (Intel Xeon).", "RPBE single points on a crystal at several volumes in VASP (9 atoms): 166 s on 16 vCPUs (Intel Xeon).", "BEEF-vdW single points on a crystal at several volumes in VASP (9 atoms): 733 s on 16 vCPUs (AMD EPYC).", "r²SCAN+rVV10 single points on a crystal at several volumes in VASP (9 atoms): 584 s on 16 vCPUs (AMD EPYC).", "a search with the learned potential PET-MAD, 5 runs (58 to 59 atoms): 25 to 9,986 s each on 16 vCPUs (AMD EPYC).", "rev-vdW-DF2 relaxation of a slab in VASP, with the learned potential PET-MAD choosing the steps, 17 runs (58 to 59 atoms): 355 to 7,130 s each on 16 vCPUs (AMD EPYC, Intel Xeon).", "rev-vdW-DF2 single point on a slab in VASP, with Bader's charges by critic2, 5 runs (58 to 59 atoms): 370 to 462 s each on 16 vCPUs (AMD EPYC).", "RPBE, BEEF-vdW and r²SCAN+rVV10 single points on a slab in VASP, 5 runs (58 to 59 atoms): 1,697 to 2,503 s each on 16 vCPUs (AMD EPYC).", "rev-vdW-DF2 test for spin in VASP (58 atoms): 1,044 s on 16 vCPUs (AMD EPYC).", "rev-vdW-DF2 test for spin, force constants of a guest, and single point without it in VASP, 4 runs (59 atoms): 1,748 to 2,569 s each on 16 vCPUs (AMD EPYC, Intel Xeon).", "rev-vdW-DF2 search for a saddle in VASP, with the learned potential PET-MAD choosing the steps, 4 runs (59 atoms): 1,380 to 2,028 s each on 16 vCPUs (AMD EPYC, Intel Xeon).", "rev-vdW-DF2 relaxations from a saddle's two sides in VASP, with the learned potential PET-MAD choosing the steps, 3 runs (59 atoms): 1,931 to 5,839 s each on 16 vCPUs (AMD EPYC).", "rev-vdW-DF2 band between two minima in VASP, with the learned potential PET-MAD choosing the steps, 3 runs (59 atoms): 7,109 to 15,537 s each on 32 vCPUs (AMD EPYC, Intel Xeon).", "rev-vdW-DF2 relaxation of a molecule, and its single points in four functionals, in VASP, 2 runs (2 atoms): 132 to 182 s each on 16 vCPUs (AMD EPYC)."]}